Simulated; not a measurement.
{"property": "hyperfine couplings of a paramagnetic defect, as ESR and ENDOR would see them", "host": "β-Ga₂O₃", "formula": "Ga2O3", "defect": "As on a site of O", "symbol": "As_O", "charge": 0, "spin_S": "1/2", "lies_on": "site 1 of O's 3 kinds (3 Ga at a mean 1.91 Å in the crystal)", "method": "Every coupling is calculated by DFT, and not measured, in the plane-wave PAW program VASP 6.6.1 (a patched build), with the tensors as in Szász, Hornos, Marsman and Gali (Phys. Rev. B 88, 075202). Each is under its method's name: the screened hybrid HSE06; DD-PBE0, an unscreened hybrid with a share of 1/ε∞ = 0.265 of exact exchange (with ε∞ from r²SCAN in our DFT code); the meta-GGA r²SCAN; or the GGA PBEsol. With less exact exchange a trapped carrier tends to spread further. The cell has 170 sites, on r²SCAN's lattice from our DFT code, with the Γ point alone, a cutoff of 405 eV and the PAW files As_GW, Ga_d_GW and O. The starting structure and the spin came from an earlier search over sites, shapes and spins, in r²SCAN and HSE06 in our DFT code. HSE06 relaxed it at that spin, aiming at forces under 0.05 eV/Å. Each method was then made self-consistent at that one structure and spin, from HSE06's orbitals. The contact term includes VASP's perturbative term for the core's polarisation at O, which VASP finds with a GGA's potential in every method. It leaves out the frozen core's polarisation at As and Ga. The calculation is scalar-relativistic, with no spin–orbit coupling, and so has no g shift and no orbital term. It has no vibrations either. Nuclear spins, moments and abundances are from EasySpin's table, after Stone (IAEA INDC(NDS)-0658 and 0650).", "lab_check": "For nuclei other than transition-metal guests' own, the method passed its check against 73 measured couplings of 45 centres: HSE06's median error in a coupling's size was 7%, with 65 within 30%. DD-PBE0's was 7%, r²SCAN's 10% and PBEsol's 19%. HSE06's median error in 16 measured quadrupole couplings' sizes was 8%, and 58 of 71 centres had the point group of their source's model. Signs weren't checked, and many of the measured values were read from abstracts or from others' tables. Another 8 measured centres have no finished calculation.", "known_error": "In tests in HSE06 on a few centres, the largest coupling of the atom with the most spin changed by up to 7% in a cell twice as large (5 centres, in SiC, AlN, Si₃N₄ and HfO₂), by up to 3% with a higher cutoff and finer grids (9 centres), and by under 1% when relaxed further (10). In the first two of those tests, weaker couplings changed by up to 11% and 6%. All of those were at the Γ point. For five more centres in smaller cells of InGaZnO₄, In₂O₃ and ZnO, three of them at a mean-value point, the higher cutoff and finer grids changed none by over 4%. In narrower gaps the spin reaches further, and the errors are larger: for Se⁺ in Si, in PBEsol, 512 sites on a mesh changed the nearest Si's coupling by about 20%, and a weaker one by over a factor of two. Each PAW file was tested on a few small radicals or free ions, against all-electron X2C in PySCF in the same functional, with the coupling's operator by our own code. Each isotope below has VASP's error in a for the worst test with s-like spin, and for the worst with pure p or d spin, whose a comes from polarisation alone, where there was such a test. Those errors are percentages of the all-electron HSE06 value, and a positive one lies on the side away from zero. With p or d spin, much of r²SCAN's and PBEsol's difference from HSE06 in a is this error in the core's treatment, so b and the atoms' spins compare the functionals more fairly. The field gradients weren't tested in that way. Quadrupole couplings of B, Zn, Ga, Ge and In may be somewhat off. Searching 47 defects again, with three times the random moves, found a state that was over 0.1 eV lower at 5 of their 154 stable charges (3%), all in oxides.", "definitions": "Couplings are for H = S·A·I, with the state's whole spin S, and include the sign of the isotope's magnetic moment. The isotropic part a is the contact term. The axial part b is half of the dipolar principal value of largest size, so an axial tensor has a + 2b along its axis and a − b across it. At g = 2, 28.0 MHz splits a line by 1 mT. Vzz is the electric field gradient's principal value of largest size, and η is |Vxx − Vyy|/|Vzz|. In the methods other than HSE06, b and Vzz are from the principal values whose axes lie nearest to HSE06's. An atom's spin is the net spin, in electrons, of all the space that is nearer to it than to any other atom, so a vacancy's is shared among its neighbours. The parts by angular momentum are those within its PAW sphere, which misses much of a diffuse orbital and can take in some of a neighbour's. Places are in Å from the defect's middle. They and the axes are in the Cartesian frame of the primitive cell below. A small v is a vacancy.", "notes": ["In the search this charge was never the lowest, at any Fermi level in the gap, so it would be seen only out of equilibrium, as after light or irradiation."], "structure_in_HSE06": {"in_words": "One As lies 0.40 Å from a 3-fold site of O, with 3 Ga at 2.26 to 2.34 Å and 3 O at 2.81 to 2.93 Å.", "atoms_as_element_x_y_z_spin": ["As 0.00 0.00 0.00 0.60", "Ga -0.97 0.00 -2.04 0.01", "Ga -0.74 1.70 1.42 0.03", "Ga -0.73 -1.68 1.45 0.03"]}, "spin_on_all_atoms_by_element": {"HSE06": {"As": 0.6, "Ga": 0.1, "O": 0.29}, "DD-PBE0": {"As": 0.61, "Ga": 0.1, "O": 0.29}, "r²SCAN": {"As": 0.59, "Ga": 0.1, "O": 0.32}, "PBEsol": {"As": 0.54, "Ga": 0.11, "O": 0.35}}, "isotopes": {"⁷⁵As": {"I": "3/2", "γ/2π_MHz/T": 7.315, "Q_barn": 0.314, "natural_abundance_percent": 100.0, "tests_on_radicals": {"with s-like spin": {"all_electron_a_in_HSE06_MHz": 1127, "VASP's_error_percent": {"HSE06": 2, "r²SCAN": -3, "PBEsol": 3}}, "with pure p spin": {"all_electron_a_in_HSE06_MHz": -25.0, "VASP's_error_percent": {"HSE06": 43, "r²SCAN": 218, "PBEsol": -30}}, "VASP's_error_in_b_in_HSE06_percent": 1}}, "⁶⁹Ga": {"I": "3/2", "γ/2π_MHz/T": 10.248, "Q_barn": 0.171, "natural_abundance_percent": 60.108, "tests_on_radicals": {"with s-like spin": {"all_electron_a_in_HSE06_MHz": 1783, "VASP's_error_percent": {"HSE06": -1, "r²SCAN": -3, "PBEsol": 0}}, "with pure p spin": {"all_electron_a_in_HSE06_MHz": -310, "VASP's_error_percent": {"HSE06": 22, "r²SCAN": 31, "PBEsol": 5}}, "VASP's_error_in_b_in_HSE06_percent": -2}}, "¹⁷O": {"I": "5/2", "γ/2π_MHz/T": -5.774, "Q_barn": -0.0256, "natural_abundance_percent": 0.038, "tests_on_radicals": {"with s-like spin": {"all_electron_a_in_HSE06_MHz": -275, "VASP's_error_percent": {"HSE06": 3, "r²SCAN": 15, "PBEsol": 6}}, "with pure p spin": {"all_electron_a_in_HSE06_MHz": -58.8, "VASP's_error_percent": {"HSE06": 5, "r²SCAN": 69, "PBEsol": 19}}, "VASP's_error_in_b_in_HSE06_percent": 2}}}, "about_the_shells": "No symmetry was imposed on the runs. The approximate point group has those of the crystal's operations that keep the nearby atoms within 0.07 Å (0.2 Å in a flexible network, if its bonds match), and the main spins and their couplings within 15%, in HSE06 or on a mesh if one was run. Spins and tensors are averaged over it, since the supercell and its k-point often have less symmetry than the defect. Where they split like nuclei by more than that, the group found is too low. A shell is the nuclei of one element that lie about as far from the defect's middle and whose principal values match within about 5% of the largest, by symmetry or by chance. Its values are their mean, and its place, neighbours and axis are those of one of them. Only the defect's own atoms, those with the most spin and the most strongly coupled are given, and none that lies nearly as close to the defect's image in the next cell. The values are for one frozen structure, whose spin can be gathered on fewer atoms than ESR finds. A real centre that hops or tunnels between like distortions shows their average, and one on another of the host's sites may differ.", "approximate_point_group": "Cs", "shells": [{"nucleus": "⁷⁵As", "count": 1, "role": "the defect's own and the one with the most spin in HSE06", "place_Å": "0.00 0.00 0.00", "neighbours": "3 Ga at 2.26 to 2.34 Å", "spin_on_each_atom": {"HSE06": 0.604, "DD-PBE0": 0.606, "r²SCAN": 0.587, "PBEsol": 0.535}, "spin_in_its_sphere_in_HSE06": {"s": 0.018, "p": 0.339}, "isotropic_a_MHz": {"HSE06": 272, "DD-PBE0": 264, "r²SCAN": 255, "PBEsol": 241}, "axial_b_MHz": {"HSE06": 230, "DD-PBE0": 231, "r²SCAN": 226, "PBEsol": 206}, "principal_values_in_HSE06_MHz": [732, 42.3, 42.0], "axis_of_b_in_HSE06": "0.99 0.00 -0.17", "quadrupole_coupling_eQVzz/h_MHz": {"HSE06": 259, "DD-PBE0": 260, "r²SCAN": 245, "PBEsol": 232}, "η_in_HSE06": 0.08}, {"nucleus": "⁶⁹Ga", "count": 2, "place_Å": "-0.73 -1.68 1.45", "from_the_nearest_atom_with_the_most_spin_Å": 2.34, "neighbours": "5 O at 1.94 to 2.17 Å and 1 As at 2.34 Å", "spin_on_each_atom": {"HSE06": 0.025, "DD-PBE0": 0.026, "r²SCAN": 0.024, "PBEsol": 0.026}, "spin_in_its_sphere_in_HSE06": {"s": 0.004, "p": 0.006, "d": 0.004}, "isotropic_a_MHz": {"HSE06": 80.5, "DD-PBE0": 82.4, "r²SCAN": 79.6, "PBEsol": 90.5}, "axial_b_MHz": {"HSE06": 7.36, "DD-PBE0": 7.46, "r²SCAN": 7.15, "PBEsol": 6.94}, "principal_values_in_HSE06_MHz": [95.3, 73.7, 72.7], "axis_of_b_in_HSE06": "-0.05 0.83 -0.56", "quadrupole_coupling_eQVzz/h_MHz": {"HSE06": -31.6, "DD-PBE0": -31.9, "r²SCAN": -31.2, "PBEsol": -29.3}, "η_in_HSE06": 0.23}, {"nucleus": "⁶⁹Ga", "count": 1, "place_Å": "-0.98 0.00 -2.04", "from_the_nearest_atom_with_the_most_spin_Å": 2.26, "neighbours": "3 O at 1.83 to 1.84 Å and 1 As at 2.26 Å", "spin_on_each_atom": {"HSE06": 0.01, "DD-PBE0": 0.011, "r²SCAN": 0.008, "PBEsol": 0.011}, "spin_in_its_sphere_in_HSE06": {"s": -0.003, "p": -0.001, "d": 0.004}, "isotropic_a_MHz": {"HSE06": -57.6, "DD-PBE0": -56.2, "r²SCAN": -61.6, "PBEsol": -48.1}, "axial_b_MHz": {"HSE06": 3.76, "DD-PBE0": 3.8, "r²SCAN": 3.59, "PBEsol": 3.29}, "principal_values_in_HSE06_MHz": [-63.1, -59.5, -50.0], "axis_of_b_in_HSE06": "-0.39 0.00 0.92", "quadrupole_coupling_eQVzz/h_MHz": {"HSE06": -6.34, "DD-PBE0": -6.32, "r²SCAN": -5.61, "PBEsol": -5.9}, "η_in_HSE06": 0.18}, {"nucleus": "¹⁷O", "count": 2, "place_Å": "2.11 -1.51 -1.07", "from_the_nearest_atom_with_the_most_spin_Å": 2.81, "neighbours": "3 Ga at 1.86 to 1.95 Å", "spin_on_each_atom": {"HSE06": 0.064, "DD-PBE0": 0.064, "r²SCAN": 0.069, "PBEsol": 0.073}, "spin_in_its_sphere_in_HSE06": {"s": 0.005, "p": 0.047}, "isotropic_a_MHz": {"HSE06": -42.6, "DD-PBE0": -42.9, "r²SCAN": -44.8, "PBEsol": -38.8}, "core's_part_of_a_in_HSE06_MHz": 7.34, "axial_b_MHz": {"HSE06": -9.62, "DD-PBE0": -9.57, "r²SCAN": -10.5, "PBEsol": -10.6}, "principal_values_in_HSE06_MHz": [-61.9, -33.3, -32.7], "axis_of_b_in_HSE06": "0.71 -0.51 -0.49", "quadrupole_coupling_eQVzz/h_MHz": {"HSE06": 5.37, "DD-PBE0": 5.37, "r²SCAN": 5.17, "PBEsol": 5.11}, "η_in_HSE06": 0.42}, {"nucleus": "⁶⁹Ga", "count": 2, "place_Å": "2.50 -1.52 0.75", "from_the_nearest_atom_with_the_most_spin_Å": 3.02, "neighbours": "4 O at 1.84 to 1.87 Å", "spin_on_each_atom": {"HSE06": 0.014, "DD-PBE0": 0.014, "r²SCAN": 0.012, "PBEsol": 0.015}, "spin_in_its_sphere_in_HSE06": {"s": -0.002, "p": -0.002, "d": 0.003}, "isotropic_a_MHz": {"HSE06": -29.3, "DD-PBE0": -29.8, "r²SCAN": -31.3, "PBEsol": -17.1}, "axial_b_MHz": {"HSE06": 1.77, "DD-PBE0": 1.77, "r²SCAN": 1.6, "PBEsol": 1.88}, "principal_values_in_HSE06_MHz": [-31.4, -30.7, -25.7], "axis_of_b_in_HSE06": "-0.61 0.78 -0.14", "quadrupole_coupling_eQVzz/h_MHz": {"HSE06": 18.8, "DD-PBE0": 18.9, "r²SCAN": 18.6, "PBEsol": 18.5}, "η_in_HSE06": 0.4}, {"nucleus": "¹⁷O", "count": 1, "place_Å": "-0.86 0.00 2.81", "from_the_nearest_atom_with_the_most_spin_Å": 2.94, "neighbours": "4 Ga at 1.84 to 2.19 Å", "spin_on_each_atom": {"HSE06": 0.027, "DD-PBE0": 0.027, "r²SCAN": 0.029, "PBEsol": 0.033}, "spin_in_its_sphere_in_HSE06": {"s": 0.003, "p": 0.021}, "isotropic_a_MHz": {"HSE06": -21.3, "DD-PBE0": -21.5, "r²SCAN": -22.1, "PBEsol": -21.4}, "core's_part_of_a_in_HSE06_MHz": 3.25, "axial_b_MHz": {"HSE06": -4.48, "DD-PBE0": -4.45, "r²SCAN": -4.85, "PBEsol": -5.17}, "principal_values_in_HSE06_MHz": [-30.3, -17.1, -16.6], "axis_of_b_in_HSE06": "0.16 0.00 0.99", "quadrupole_coupling_eQVzz/h_MHz": {"HSE06": -2.35, "DD-PBE0": -2.34, "r²SCAN": -2.24, "PBEsol": -2.32}, "η_in_HSE06": 0.13}, {"nucleus": "¹⁷O", "count": 2, "place_Å": "-2.63 -1.54 1.00", "from_the_nearest_atom_with_the_most_spin_Å": 3.2, "neighbours": "3 Ga at 1.84 to 1.96 Å", "spin_on_each_atom": {"HSE06": 0.03, "DD-PBE0": 0.03, "r²SCAN": 0.032, "PBEsol": 0.033}, "spin_in_its_sphere_in_HSE06": {"s": 0.003, "p": 0.019}, "isotropic_a_MHz": {"HSE06": -21.7, "DD-PBE0": -21.9, "r²SCAN": -22.4, "PBEsol": -20.3}, "core's_part_of_a_in_HSE06_MHz": 2.92, "axial_b_MHz": {"HSE06": -4.08, "DD-PBE0": -4.08, "r²SCAN": -4.53, "PBEsol": -4.44}, "principal_values_in_HSE06_MHz": [-29.9, -17.7, -17.6], "axis_of_b_in_HSE06": "0.82 0.43 -0.37", "quadrupole_coupling_eQVzz/h_MHz": {"HSE06": 6.71, "DD-PBE0": 6.69, "r²SCAN": 6.55, "PBEsol": 6.6}, "η_in_HSE06": 0.04}, {"nucleus": "⁶⁹Ga", "count": 2, "place_Å": "2.39 -3.04 -2.22", "from_the_nearest_atom_with_the_most_spin_Å": 4.46, "neighbours": "6 O at 1.94 to 2.09 Å", "spin_on_each_atom": {"HSE06": 0.004, "DD-PBE0": 0.004, "r²SCAN": 0.004, "PBEsol": 0.005}, "spin_in_its_sphere_in_HSE06": {"s": 0.001, "p": 0.002, "d": 0.001}, "isotropic_a_MHz": {"HSE06": 24.7, "DD-PBE0": 24.2, "r²SCAN": 29.1, "PBEsol": 35.4}, "axial_b_MHz": {"HSE06": 2.11, "DD-PBE0": 2.1, "r²SCAN": 2.3, "PBEsol": 2.46}, "principal_values_in_HSE06_MHz": [28.9, 22.7, 22.5], "axis_of_b_in_HSE06": "-0.01 0.80 0.59", "quadrupole_coupling_eQVzz/h_MHz": {"HSE06": 11.3, "DD-PBE0": 11.4, "r²SCAN": 10.9, "PBEsol": 10.9}, "η_in_HSE06": 0.14}], "agreement_between_methods": {"about": "Each is against HSE06. The overlap is 1 − Σ|s − s′|/Σ(|s| + |s′|) over all atoms, and is 1 where their spins are the same. The counts and the mean are over the shells above that have a principal value of 5 MHz or more in HSE06, and the mean is of the changes' sizes, in the principal value whose axis lies nearest to that of HSE06's largest. DD-PBE0 has nearly HSE06's share of exact exchange in this host, so their agreement is little test.", "DD-PBE0": {"overlap_of_the_atoms'_spins": 1.0, "shells_with_the_same_sign_of_a": "8 of 8", "same_strongest_shell": true, "mean_change_in_the_largest_principal_value_percent": 1}, "r²SCAN": {"overlap_of_the_atoms'_spins": 0.97, "shells_with_the_same_sign_of_a": "8 of 8", "same_strongest_shell": true, "mean_change_in_the_largest_principal_value_percent": 6}, "PBEsol": {"overlap_of_the_atoms'_spins": 0.93, "shells_with_the_same_sign_of_a": "8 of 8", "same_strongest_shell": true, "mean_change_in_the_largest_principal_value_percent": 16}}, "host_crystal": {"space_group": "C2/m", "primitive_cell_Å": ["0.0000 3.0398 0.0000", "-1.3888 0.0000 5.6410", "6.1283 -1.5199 0.0022"], "supercell_matrix": [[-2, -2, -1], [-4, 1, 0], [1, -1, -2]], "nearest_image_Å": 12.6}, "run_times": ["a rough start in PBEsol or PBEsol+U, an HSE06 relaxation, and the couplings in HSE06 and then in the three other methods, in VASP (170 atoms): 6,177 s on 32 vCPUs (Intel Xeon)."]}